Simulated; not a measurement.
{"formula": "Y3MgRh8", "space_group": "R3m", "property": "plasma frequency and Fermi velocity", "method": {"name": "r²SCAN", "program": "The DFT code and BoltzTraP2 26.3.1", "known_error": "In our tests on 28 metals, its plasma frequencies missed the measured ones by 13% in the median and were mostly too high, most of all in the magnets Fe and FeSn, at 1.7 and 2.6 times the measured."}, "notes": ["BoltzTraP2 interpolated the bands from 728 irreducible k-points. The sums over the Fermi surface are at 300 K, without spin–orbit coupling. The plasma frequency is Drude's, unscreened. All electrons are taken to have one mean free path λ, which isn't calculated. Correlations that make electrons heavier are left out."], "structure": {"cell": {"a": 5.263, "c": 25.787}, "sites": [["Y", "3a", 0, 0, 0], ["Y", "3a", 0, 0, 0.1276], ["Y", "3a", 0, 0, 0.5078], ["Mg", "3a", 0, 0, 0.6306], ["Rh", "3a", 0, 0, 0.3157], ["Rh", "3a", 0, 0, 0.8159], ["Rh", "9b", 0.1669, 0.8331, 0.3986], ["Rh", "9b", 0.1672, 0.8328, 0.8999]], "relaxed_in": "r²SCAN", "starting_structure": "a calculated one from the Alexandria database"}, "values": {"plasma_frequency_eV": 3.85, "rms_fermi_velocity_1e5_m_per_s": 4.22, "resistivity_times_mean_free_path_1e-16_ohm_m2": 14.6, "lowest_plasma_frequency_eV": 3.59, "highest_plasma_frequency_eV": 3.97, "resistivity_times_mean_free_path_along_best_axis_1e-16_ohm_m2": 13.8, "resistivity_times_mean_free_path_along_worst_axis_1e-16_ohm_m2": 16.7}, "ground_state": {"method": "r²SCAN", "program": "dft", "energy_above_hull_meV_per_atom": 0, "magnetic_order": "none"}, "notes_on_the_results": {"notes": ["The plasma frequency is 3.97 eV in the ab plane and 3.59 along c, with a root mean square of 3.85. On their own k-mesh, these sums have 0.55 states per eV and atom at the Fermi level.", "The resistivity times λ is 13.8 × 10⁻¹⁶ Ω m² in the ab plane and 16.7 along c, with a harmonic mean of 14.6."]}, "run_times": {"this_property": ["r²SCAN single point with band energies (12 atoms, 256 k-points, bands at 48 k-points): 35 s on 4 vCPUs (Intel Xeon).", "r²SCAN single point with band energies, 6 runs (12 atoms, 256 k-points): from 17 s (bands at 132 k-points) to 79 s (bands at 320 k-points) on 16 vCPUs, summing to 3.5 min.", "BoltzTraP2, band interpolation and Boltzmann transport, 4 runs (12 atoms, 8 bands): from 3 s (132 irreducible k-points) to 8 s (728 irreducible k-points) on 4 vCPUs, summing to 20 s.", "Together these used 60 vCPU-minutes."]}}